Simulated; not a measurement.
{"formula": "LaCoGa5", "space_group": "P4/mmm", "property": "relaxed structure and formation energy", "method": {"name": "r²SCAN", "program": "dft", "known_error": "On alloys and other crystals with few anions or none in our tests, it missed measured formation enthalpies by 0.05 eV per atom and volumes by 1.5% on average. Its competing phases and elements may have used any of our builds. Put on one zero, their energies agreed within 0.13 meV per atom in nine of ten, but about one magnetic run in fifty ended in another state."}, "notes": ["A learned potential took the relaxation's first steps, and DFT finished it. No distortion of lower symmetry was looked for, except any that an order of spins or orbitals brings, so the crystal may be unstable against one.", "The hull is built from a list of measured and predicted phases of these elements, in the same method. Most of those were relaxed by a learned potential and then loosely by DFT, which in a few left the potential's cell as it was.", "In our tests the cohesive energies of 22 transition metals missed by 0.4 eV per atom on average, and a compound carries its elements' errors in proportion.", "The states at the Fermi level are averaged over about 0.1 eV.", "A label such as Ga1 counts that element's sites, in the structure's order.", "The formation energy is relative to double hcp La, ferromagnetic fcc Co (lower in r²SCAN than its usual form) and α-Ga.", "Our list of phases has no other structure of this formula, so none was compared.", "r²SCAN puts the magnetic metals Cr, Fe and Co too low in energy beside many of their compounds, so one that has been made can seem unstable, most of all where that element is among its competing phases. In our tests, the formation energies of CoSb, Co₂P, Zr₂Co, HfCo₂, FeGe, FeSi and Cr₃Si lay about 0.1 to 0.2 eV per atom above measured ones, but those of Pt's alloys with Cr or Fe (CrPt₃, FePt, FePt₃ and Fe₃Pt) lay about as far below."], "values": {"formation_energy_eV_per_atom": -0.389, "energy_above_hull_meV_per_atom": 88, "cohesive_energy_eV_per_atom": 3.65, "band_gap_eV": 0.0, "states_at_fermi_level_per_eV_per_atom": 0.32, "unenhanced_sommerfeld_coefficient_mJ_per_K2_per_mol_of_atoms": 0.76, "density_g_per_cm3": 7.01, "volume_Å3_per_atom": 18.48, "magnetic_order": "none", "dimensions_of_bonding": 3, "is_polar": false, "nearest_neighbours_Å": {"Co–Ga": 2.49, "La–Ga": 3.04}, "neighbours": {"La": "12 Ga (4 at 3.04 and 8 at 3.10 Å)", "Co": "8 Ga at 2.49 Å [cube]", "Ga1": "4 La at 3.04 Å and 8 Ga at 3.10 Å [cuboctahedron]", "Ga2": "2 Co at 2.49 Å, 7 Ga (1 at 2.52, 4 at 3.04 and 2 at 3.10 Å) and 2 La at 3.10 Å"}, "shortest_distances_of_other_pairs_Å": {"La–Co": 3.49}, "lowest_mixture_of_other_formulas": [{"formula": "La3Ga8", "space_group": "Immm", "share_of_atoms": 0.393, "formation_energy_eV_per_atom": -0.727, "structure_is_from": "Alexandria"}, {"formula": "CoGa2", "space_group": "P4/mmm", "share_of_atoms": 0.375, "formation_energy_eV_per_atom": -0.204, "structure_is_by_analogy": true}, {"formula": "La2CoGa10", "space_group": "I4/mmm", "share_of_atoms": 0.232, "formation_energy_eV_per_atom": -0.498, "structure_is_by_analogy": true}], "energy_above_that_mixture_meV_per_atom": 88}, "structure": {"cell": {"a": 4.302, "c": 6.99}, "sites": [["La", "1a", 0, 0, 0], ["Co", "1b", 0, 0, 0.5], ["Ga", "1c", 0.5, 0.5, 0], ["Ga", "4i", 0, 0.5, 0.3195]], "relaxed_in": "r²SCAN", "before_relaxation": {"source": "a calculated one from the Alexandria database", "space_group": "P4/mmm", "cell": {"a": 4.33, "c": 7.066}, "sites": [["La", "1a", 0, 0, 0], ["Co", "1b", 0, 0, 0.5], ["Ga", "1c", 0.5, 0.5, 0], ["Ga", "4i", 0, 0.5, 0.3177]]}}, "notes_on_the_results": {"notes": ["The relaxed crystal is itself among the listed phases, one built by analogy with a form of SmCoGa₅.", "No lower state came from starting with parallel or opposed spins."]}, "run_times": {"relaxation_and_ground_state": ["The learned potential PET-OMat, first guess at the structure, which DFT may not use (7 atoms): 5 s on 4 vCPUs (AMD EPYC).", "r²SCAN single point, 9 runs: from 5 s (7 atoms, 256 k-points, light settings) to 25 s (14 atoms, 128 k-points, spin-polarised, light settings) on 4 vCPUs (Intel Xeon), summing to 2.1 min.", "r²SCAN relaxation (7 atoms, 294 k-points, 5 steps): 13 s on 4 vCPUs (Intel Xeon).", "r²SCAN relaxation (7 atoms, 640 k-points, 4 steps): 8 s on 16 vCPUs (Intel Xeon).", "r²SCAN single point with band energies (7 atoms, 384 k-points, bands at 160 k-points): 12 s on 4 vCPUs (Intel Xeon).", "Together these used 13 vCPU-minutes."]}}